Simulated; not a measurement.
{"formula": "NpTa2N4", "space_group": "Cmcm", "property": "magnetic ground state among collinear orders", "method": {"name": "r²SCAN", "program": "dft", "known_error": "On compounds of Ce, Yb and the actinides in our tests, it told rightly whether a magnet has a net moment or is an antiferromagnet in 29 of 41, and gave moments to 30 of 43 that have no magnetic order."}, "notes": ["The moments are spins alone, and a site's is that within a sphere whose radius is about 0.4 of its atom's shortest bond.", "A label such as N2 counts that element's sites, in the structure's order.", "The values with spin–orbit coupling rest on a further run, with no atom moved and the spins started along c. All the others leave it out. A small change in an actinide's spin doesn't show that the coupling matters little.", "A partly filled 5f shell has several states in r²SCAN, and a calculation can end in one that is up to 0.1 eV per atom above the lowest, with another gap and another ranking of the magnetic orders. In our tests, r²SCAN's volumes for metals with moments on uranium, plutonium or americium ran from 6% too small to 15% too large.", "The moments on neptunium are the spins alone, without the orbital moment, which opposes the spin and is usually as large or larger. The real moments on neptunium, and their order, may be quite different, and in many such metals they vanish.", "DFT can miss strong correlation in the 5f bands of neptunium, so the real states at the Fermi level may be quite different.", "r²SCAN can give a metal moments that are too large, or that the real one lacks, and can choose the wrong order."], "caution": "Some of these results are doubtful; see the notes after them.", "structure": {"cell": {"a": 3.152, "b": 10.236, "c": 10.372}, "sites": [["Np", "4c", 0, 0.1162, 0.25], ["Ta", "8f", 0, 0.3724, 0.0647], ["N", "4a", 0, 0, 0], ["N", "4c", 0, 0.4337, 0.25], ["N", "8f", 0, 0.2658, 0.6106]], "relaxed_in": "r²SCAN", "starting_structure": "a calculated one from the Alexandria database"}, "values": {"magnetic_order": "antiferromagnetic", "kind_of_order_is_decided_in_this_method": false, "net_moment_μB_per_formula_unit": 0.0, "site_moments_μB": {"Np": [3.05, -3.05], "N2": [0.03, -0.03], "N3": [0.03, -0.03]}, "with_spin_orbit": {"sizes_of_spin_moments_μB": {"Np": 2.87}}, "without_it_on_the_same_k_points": {"sizes_of_spin_moments_μB": {"Np": 3.05}}, "list_of_orders_from_another_structure_or_filling": [{"order": "spins opposed in all of the Np–Np pairs at 3.15 Å, half at 5.34 Å and all at 5.72 Å", "energy_meV_per_magnetic_atom": -106}, {"order": "spins opposed in half of the Np–Np pairs at 3.15 Å, 3/4 at 5.34 Å and half at 5.72 Å", "energy_meV_per_magnetic_atom": -97}, {"order": "spins opposed in all of the Np–Np pairs at 3.15 Å, half at 5.34 Å and half at 5.72 Å", "energy_meV_per_magnetic_atom": -92}, {"order": "spins opposed in half of the Np–Np pairs at 3.15 Å, 3/4 at 5.34 Å and none at 5.72 Å", "energy_meV_per_magnetic_atom": -86}, {"order": "the ground state's order (spins opposed in none of the Np–Np pairs at 3.15 Å, none at 5.34 Å and all at 5.72 Å)", "energy_meV_per_magnetic_atom": -33}, {"order": "parallel spins", "energy_meV_per_magnetic_atom": 0}]}, "ground_state": {"method": "r²SCAN", "program": "dft", "energy_above_hull_meV_per_atom": 0}, "notes_on_the_results": {"notes": ["By their coarse meshes of k-points, the list's energies can be several meV off.", "The magnetic order is undecided, since the lowest states are too close to rank with confidence. One of them has a net moment of 3.7 μB per formula unit, and the values are for another. Spins are parallel out to 5.36 Å, and opposed in all of the Np–Np pairs at 5.71 Å and in all at 6.07 Å. The spins form alternating (001) layers, 5.2 Å apart. The pairs that N bridges at over 140° are Np–N–Np at 5.71 Å (180°), all opposed.", "This is the lowest state found from 11 collinear starts. The list's distances and energies, per Np, are from rougher runs with fewer k-points, on the structure to which parallel spins first relaxed. With the two compared states relaxed and with the full k-points, this state lies 3.2 meV per Np below parallel spins. The order that is lowest in the list ends 14.0 meV per Np above this one. The list leaves out further states, from −76 up.", "Parallel spins gain 134 meV per Np by a distortion that changes the crystal's symmetry, to which an opposed order led, and the comparison allows for that. Much of that gain may come from another filling of the f orbitals, and not from the atoms' moves.", "A distortion to a lower symmetry shifts atoms by up to 0.06 Å, which is averaged out in the structure that is given. Before that averaging, Np has 8 N (6 at 2.39 to 2.50 and 2 at 2.85 Å).", "The list is from before parallel spins gained 134 meV per Np, so its differences hold much of that gain, and aren't couplings of the spins."]}}